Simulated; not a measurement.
{"formula": "TlAlSiO4", "space_group": "Pnma", "property": "Seebeck coefficient against doping and temperature", "of": {"carriers": "electrons"}, "method": {"name": "Boltzmann equation at a constant relaxation time, on HSE06's bands with spin–orbit coupling, as our own script fitted them to its levels and r²SCAN's", "program": "The DFT code and BoltzTraP2 26.3.1", "known_error": "In our only tests with gaps over 1 eV in r²SCAN, on three oxides and TiCoSb, whose gaps reach 2.2 eV, it fell short of all 14 measured coefficients, typically by a third."}, "notes": ["BoltzTraP2 interpolated the bands from 155 k-points that symmetry leaves distinct, and misses further points near the edges by about 2 meV.", "Each mass is that of one parabolic band with as many electrons and the same conductivity or Seebeck coefficient.", "The values without an axis are for grains of all orientations side by side.", "While one sign of carrier conducts, the coefficient depends on how the relaxation time changes with energy, and not on its length. The second set of values has scattering in proportion to the density of states, which in doped crystals missed measurements by more, nearly always falling short, and sometimes had the wrong sign.", "The highest power factor is sought among the dopings of 10¹⁷ to 10²¹ per cm³ that give the coefficient the carriers' own sign, and leave the Fermi level within 0.5 eV of the gap.", "Doping only moves the Fermi level in the static crystal's bands, which is crude at 10²¹ per cm³. Phonon drag and polarons are left out, and whether the crystal can be so doped or so heated isn't calculated.", "The remaining notes are on the crystal's structure and ground state.", "The gap in r²SCAN is typically 20 to 30% too narrow, by our tests.", "With spin–orbit coupling a gap in r²SCAN is usually too narrow, so it needn't be nearer the real one than the gap without."], "caution": "Some of these results are doubtful; see the notes after them.", "values": {"net_doping_per_cm3": [1e+18, 1e+19, 1e+20, 1e+21], "seebeck_coefficient_microvolt_per_K": {"300 K": [-416, -225, -75, null], "600 K": [-507, -311, -134, null], "900 K": [-561, -364, -178, null]}, "seebeck_coefficient_with_scattering_by_density_of_states_microvolt_per_K": {"300 K": [-366, -180, -47, null], "600 K": [-456, -262, -93, null], "900 K": [-508, -311, -130, null]}, "seebeck_coefficient_by_axis_microvolt_per_K": {"a": {"300 K": [-416, -225, -76, null], "600 K": [-507, -311, -134, null], "900 K": [-561, -364, -178, null]}, "b": {"300 K": [-416, -225, -75, null], "600 K": [-507, -311, -135, null], "900 K": [-562, -365, -179, null]}, "c": {"300 K": [-416, -224, -74, null], "600 K": [-506, -310, -134, null], "900 K": [-559, -362, -176, null]}}, "conductivity_over_relaxation_time_1e18_per_ohm_m_s": {"300 K": [0.051, 0.51, 4.8, null], "600 K": [0.049, 0.49, 4.7, null], "900 K": [0.047, 0.46, 4.5, null]}, "conductivity_over_relaxation_time_by_axis_1e18_per_ohm_m_s": {"a": {"300 K": [0.065, 0.64, 6.1, null], "600 K": [0.062, 0.62, 6.0, null], "900 K": [0.059, 0.59, 5.7, null]}, "b": {"300 K": [0.043, 0.43, 4.0, null], "600 K": [0.041, 0.41, 3.9, null], "900 K": [0.039, 0.39, 3.8, null]}, "c": {"300 K": [0.045, 0.45, 4.3, null], "600 K": [0.043, 0.43, 4.1, null], "900 K": [0.041, 0.41, 4.0, null]}}, "fermi_level_above_the_conduction_band_bottom_eV": {"300 K": [-0.06, 0.01, 0.13, null], "600 K": [-0.17, -0.05, 0.12, null], "900 K": [-0.31, -0.13, 0.09, null]}, "conductivity_mass_in_electron_masses": {"300 K": [0.55, 0.56, 0.59, null], "600 K": [0.58, 0.58, 0.6, null], "900 K": [0.6, 0.61, 0.63, null]}, "seebeck_mass_in_electron_masses": {"300 K": [0.55, 0.55, 0.56, null], "600 K": [0.56, 0.56, 0.56, null], "900 K": [0.56, 0.56, 0.57, null]}, "highest_power_factor_over_relaxation_time_1e10_W_per_m_K2_s": {"300 K": 3.1, "600 K": 8.4, "900 K": 15}, "doping_at_that_power_factor_per_cm3": {"300 K": 4e+19, "600 K": 1e+20, "900 K": 2e+20}, "seebeck_coefficient_at_that_power_factor_microvolt_per_K": {"300 K": -130, "600 K": -134, "900 K": -143}, "gap_of_these_bands_eV": 4.62}, "structure": {"cell": {"a": 8.198, "b": 5.408, "c": 9.51}, "sites": [["Tl", "4c", 0.009, 0.25, 0.1834], ["Al", "4c", 0.3079, 0.25, 0.9124], ["Si", "4c", 0.2087, 0.25, 0.5731], ["O", "4c", 0.0148, 0.25, 0.562], ["O", "4c", 0.269, 0.25, 0.734], ["O", "8d", 0.2146, 0.5075, 0.9932]], "relaxed_in": "r²SCAN", "starting_structure": "a measured one from the Crystallography Open Database"}, "ground_state": {"method": "r²SCAN", "program": "dft", "energy_above_hull_meV_per_atom": 0, "magnetic_order": "none"}, "notes_on_the_results": {"notes": ["The bands are r²SCAN's, corrected by a fit to HSE06's own levels at 60 k-points. Near the edges the fit misses a point that is left out of it by about 29 meV, on average.", "The bands have a gap of 4.62 eV, against a gap of 3.73 eV in r²SCAN with spin–orbit coupling.", "Within 0.3 eV of their bottom, the conduction bands have minima at Γ (one valley). Near the valence band's top the fit misses one of HSE06's own levels by 75 meV.", "A null Seebeck coefficient at one doping is where the Fermi level would lie over 0.5 eV beyond the gap, which wasn't calculated.", "The remaining notes are on the crystal's structure and ground state.", "The crystal's relaxation began in space group P2_1/c with 28 atoms in the primitive cell, and ended within 0.03 Å of the higher symmetry of space group Pnma.", "Learned potentials relaxed some other structures of this formula and put them higher, and DFT didn't calculate them, so one may still be lower."]}, "run_times": {"this_property": ["r²SCAN+SOC single point with band energies, 6 runs (28 atoms, 24 k-points): from 14 s (bands at 6 k-points) to 56 s (bands at 68 k-points) on 16 vCPUs (AMD EPYC), summing to 3.4 min.", "Gaussian-process model of a hybrid's correction to the bands, 5 runs: 2 to 3 s each on 4 vCPUs, summing to 11 s.", "HSE06+SOC single point with band energies, 8 runs (28 atoms, 12 k-points, light settings): from 68 s (bands at 6 k-points) to 80 s (bands at 9 k-points) on 32 vCPUs (AMD EPYC), summing to 9.6 min.", "BoltzTraP2, band interpolation and Boltzmann transport (28 atoms, 20 bands, 155 irreducible k-points): 5 s on 4 vCPUs (Intel Xeon).", "BoltzTraP2, band interpolation and search for valleys (28 atoms, 20 bands, 155 irreducible k-points): 3 s on 4 vCPUs (AMD EPYC).", "Together these used 6.1 vCPU-hours."]}}